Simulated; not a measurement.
{"what": "The passage of one Mg atom through monolayer 1H-MoSe₂ with a vacancy of one Mo and all its six Se neighbours.", "series": ["Metals through monolayer 1H-MoSe₂ with a vacancy of one Mo and all its six Se neighbours (the metal changes)", "Mg through openings in monolayer 1H-MoSe₂ (the opening changes)"], "method": "Plane-wave PAW DFT in our DFT code, with a smooth cutoff about 450 eV, Gaussian smearing of 0.01 eV, a dipole correction and a search for lower electronic states at each minimum and top. Structures, and every value that names no other method, are from r²SCAN+rVV10 on Γ alone, at its own lattice constant. The values of HSE06+rVV10, rev-vdW-DF2, RPBE are single points at those structures, and not their own minima or saddles. HSE06's rVV10 has our DFT code's own fitted damping. RPBE has no dispersion. Each value under energies includes the change that r²SCAN+rVV10 gave on a Γ-centred 3×3 k-mesh. The periodic cell is neutral, with one guest, and the sheet free-standing, with no substrate, metal film or field. Energies are static, with no zero-point or thermal terms, and with collinear spin and no spin–orbit coupling.", "search": "The learned potential PET-MAD-S 1.6 proposed the structures: it dropped the atom on up to ten spots of each face (or of one, where they're alike) and put it at 16 random places in the sheet, all within 3.9 Å of the defect's middle. The minima and tops given here were then relaxed in r²SCAN+rVV10, with every atom free and the cell fixed, the tops by a climbing elastic band. The atom was also dropped into the widest channel in r²SCAN+rVV10 itself. The path is the lowest over all those hops, which may be joined through copies by symmetry. Hops that looked far lower than the highest weren't climbed. No path was tried on which the atom stays behind in place of one of the sheet's, so a lower route may exist.", "lab_check": "The barriers are unchecked, as we found no measured one for a metal's passage through a known opening. Against related measurements, mostly on supported sheets or bulk crystals, r²SCAN+rVV10 missed two of our marks. Taking a top under the free atom's energy plus 0.3 eV as passable, it gave 4 of 5 reported outcomes (3 of them inferred with DFT's help), but not the only one that was blocked, Au at bilayer silica. For K on graphene it gave a binding 46% (0.46 eV) stronger, and a height just over 7% lower, than those on graphite, against marks of 25% and 7%. It met our marks on 6 bond lengths in graphene's holes (1.2% off on average; 4 are EXAFS fits of N-doped carbon powders) and on adatoms' sites and magnetism (5 of 6 right, but not Co's site).", "known_errors": "The search can miss a lower path or minimum. A second one, with other random starts and twice the effort, moved 5 of 58 random cases' barriers by over 0.1 eV: one down by 0.4 eV (53%), and four up by 8 to 14%. Another learned potential led DFT to a barrier over 0.1 eV lower in 2 of 27 (by 4 to 5%), and to such a deeper minimum in 1 of 28 (by 7% of its binding). Cells about twice as large moved 10 barriers by 0.05 eV on average (1.5% of their mean, but 45% of the smallest), and their binding energies by up to 7%, though the cases that depend most on the k-mesh weren't among them. In 4 cases VASP, on the same structures, differed by up to 0.02 eV in the barrier (at most 8%) and up to 0.13 eV in the binding energy (29% of that one).", "definitions": "A minimum counts if the guest has pulled none of the sheet's atoms from its place and lies within 4.7 Å of the defect's axis, or else only where no other was found. A landing is the lowest such one that an atom dropped from that side relaxed into, which can lie within the sheet, or at which the proposed paths stopped at over 2.2 Å from the middle on that side, if the way from there has the same top. A barrier is the path's top over that landing, so it leaves out the energy to get away again afterwards. The binding energy is the free atom's and the empty sheet's, less that of the deepest minimum that counts, which needn't lie on the path. A height is over the sheet's middle plane, as that lies about the atom. The solid metal is hcp Mg.", "empty_sheet": {"cell": "Mo26Se48", "unstrained_lattice_constant_A": 3.304, "faces_are_alike": true, "widest_straight_channel_radius_to_the_nuclei_A": 3.23, "cell_moment_muB": {"r²SCAN+rVV10": 4.0, "HSE06+rVV10": 4.0, "rev-vdW-DF2": 0.01, "RPBE": 4.0}, "highest_filled_and_lowest_empty_level_from_the_upper_vacuum_eV": {"r²SCAN+rVV10": [-5.34, -5.01], "HSE06+rVV10": [-5.64, -4.82]}, "about": "This is the lowest form that was found from starts near the plain cut. One whose atoms have hopped to other sites could be lower.", "largest_move_as_the_opening_relaxed_A": 0.41}, "free_atom_moment_muB": {"r²SCAN+rVV10": 0.0, "HSE06+rVV10": 0.0, "rev-vdW-DF2": 0.0, "RPBE": 0.0}, "outcome": "From above the atom relaxes as far as it does from below, so no barrier was found on the way in. What holds it back is the depth of its minimum. Another drop stopped further out, at a height of 1.2 Å and 0.6 eV higher in r²SCAN+rVV10, and the hop in from there wasn't climbed. In r²SCAN+rVV10 the opening holds the atom 3.6 eV more tightly than the perfect sheet does, so getting away costs more than passing.", "energies": {"barrier_from_above_eV": {"r²SCAN+rVV10": 0.0}, "binding_energy_eV": {"r²SCAN+rVV10": 4.08, "HSE06+rVV10": 3.91, "rev-vdW-DF2": 3.59, "RPBE": 3.44}, "deepest_minimum_over_the_solid_metal_eV": {"r²SCAN+rVV10": -2.27}, "deepest_minimum_over_an_adatom_on_the_perfect_sheet_eV": {"r²SCAN+rVV10": -3.65, "HSE06+rVV10": -3.52, "rev-vdW-DF2": -3.25, "RPBE": -3.43}}, "agreement": {"binding_energy": "The 4 functionals span 0.64 eV (16% of r²SCAN+rVV10's value), and agree on the sign."}, "landing_from_above": {"height_A": -0.0, "nearest_neighbours_A": {"Mo": [3.1, 3.1, 3.12, 3.12, 3.13, 3.13]}, "guest_hirshfeld_moment_muB": 0.03, "guest_bader_charge_e": 1.43, "largest_move_of_a_sheet_atom_A": 0.2, "cell_moment_muB": {"r²SCAN+rVV10": 2.0, "HSE06+rVV10": 2.0, "rev-vdW-DF2": 2.0, "RPBE": 2.0}, "highest_filled_and_lowest_empty_level_from_the_upper_vacuum_eV": {"r²SCAN+rVV10": [-5.4, -5.24], "HSE06+rVV10": [-5.66, -5.28]}}, "structures": {"about": "Cartesian positions in Å, from r²SCAN+rVV10, of the guest and of 24 of the sheet's atoms about its way.", "cell": [[14.866, 8.583, 0.0], [-14.866, 8.583, 0.0], [0.0, 0.0, 17.0]], "empty": ["Mo 3.23 -0.29 0.00", "Se 4.89 -0.98 1.68", "Se 4.89 -0.98 -1.68", "Se -2.96 1.71 1.56", "Se -2.96 1.71 -1.56", "Mo -1.33 2.95 0.00", "Se -1.60 4.72 1.68", "Se -1.60 4.72 -1.68", "Mo 1.36 2.97 0.00", "Se 2.98 1.72 1.58", "Se 2.98 1.72 -1.58", "Se 1.60 4.74 1.69", "Se 1.60 4.74 -1.69", "Mo -1.89 -2.66 0.00", "Se 0.00 -3.44 1.58", "Se 0.00 -3.44 -1.58", "Mo 1.86 -2.65 0.00", "Se 3.29 -3.75 1.69", "Se 3.29 -3.75 -1.68", "Se -3.30 -3.76 1.69", "Se -3.30 -3.76 -1.69", "Se -4.89 -0.98 1.68", "Se -4.89 -0.98 -1.68", "Mo -3.22 -0.32 0.00"], "landing_from_above": ["Mg -0.02 -0.01 0.00", "Mo 3.10 -0.17 0.00", "Se 4.83 -0.93 1.65", "Se 4.83 -0.93 -1.64", "Se -3.03 1.74 1.63", "Se -3.03 1.75 -1.63", "Mo -1.40 2.80 0.00", "Se -1.60 4.66 1.66", "Se -1.60 4.66 -1.66", "Mo 1.40 2.77 0.00", "Se 3.02 1.74 1.64", "Se 3.01 1.74 -1.64", "Se 1.61 4.65 1.65", "Se 1.61 4.65 -1.64", "Mo -1.72 -2.60 -0.01", "Se -0.01 -3.50 1.63", "Se 0.00 -3.50 -1.63", "Mo 1.72 -2.61 0.00", "Se 3.24 -3.72 1.66", "Se 3.24 -3.72 -1.66", "Se -3.23 -3.72 1.65", "Se -3.23 -3.72 -1.66", "Se -4.83 -0.94 1.65", "Se -4.84 -0.94 -1.66", "Mo -3.11 -0.19 -0.01"]}, "run_times": ["relaxation with r²SCAN+rVV10 in our DFT code (3 atoms): 7 s on 8 vCPUs (AMD EPYC).", "starting structures, relaxed by the learned potential PET-MAD-S 1.6 (74 atoms): 54 s on 4 vCPUs (AMD EPYC).", "r²SCAN+rVV10 relaxations in our DFT code, with searches for lower electronic states, 22 runs (74 to 75 atoms): 1,106 to 4,777 s each on 16 vCPUs (AMD EPYC, Intel Xeon).", "a search for resting places and paths, by the learned potential PET-MAD-S 1.6 (75 atoms): 209 s on 8 vCPUs (AMD EPYC).", "single points in our DFT code, with searches for lower electronic states, by r²SCAN+rVV10, rev-vdW-DF2, RPBE, 3 runs (1 to 75 atoms): 26 to 3,420 s each on 16 vCPUs (AMD EPYC, Intel Xeon).", "HSE06+rVV10 single point in our DFT code, started from r²SCAN+rVV10's, with searches for lower electronic states, 3 runs (1 to 75 atoms): 22 to 257 s each on one H100.", "r²SCAN+rVV10 relaxation of the solid metal in our DFT code (2 atoms): 8 s on 8 vCPUs (AMD EPYC)."]}